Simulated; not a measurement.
{"formula": "NaGd3Ti2Sb2O14", "space_group": "C2/m", "property": "refractive index and optical absorption", "method": {"name": "r²SCAN by independent particles, moved to HSE06's gap, without excitons, local fields, phonons or spin–orbit coupling", "program": "dft", "known_error": "We have no test on magnets, and in our tests on 54 other crystals with direct gaps over 1.2 eV, it missed the refractive index measured below the gap by 3% on average."}, "notes": ["In a magnet one shift for all transitions is crude, and those within an ion's own shell, which colour many such crystals, are missing. If p, d or f levels of Sb form a band edge, spin–orbit coupling mixes them, which can brighten a weak or forbidden transition, though not one that parity forbids, and can shrink the spread between polarisations. r²SCAN misplaces the f levels of Gd, so the transitions from or to them are unreliable.", "Spin–orbit coupling, which is left out, narrows the band gap by an estimated 0.05 eV, and may move the onsets by as much.", "The onsets share the error of HSE06's gap. In our tests on 35 oxides of early transition metals to which it gave over 4 eV, HSE06's gap was always wider than the measured one, mostly an edge of absorption, by 1.0 eV on average.", "The remaining notes are on the crystal's structure and ground state.", "The gap in r²SCAN is typically 20 to 30% too narrow, by our tests.", "r²SCAN can choose the wrong magnetic order, or give one to a crystal that really has none."], "caution": "The crystal's structure or ground state is in some doubt; see the notes after the results.", "structure": {"cell": {"a": 12.477, "b": 7.33, "c": 7.197, "beta": 124.6}, "sites": [["Na", "2a", 0, 0, 0], ["Gd", "2c", 0, 0, 0.5], ["Gd", "4e", 0.25, 0.25, 0], ["Ti", "2b", 0, 0.5, 0], ["Ti", "2d", 0, 0.5, 0.5], ["Sb", "4f", 0.25, 0.25, 0.5], ["O", "4i", 0.1305, 0, 0.8713], ["O", "4i", 0.1727, 0, 0.4278], ["O", "4i", 0.4291, 0, 0.1815], ["O", "8j", 0.1236, 0.2996, 0.5761], ["O", "8j", 0.1297, 0.3081, 0.1784]], "relaxed_in": "r²SCAN", "starting_structure": "a calculated one from the Alexandria database"}, "values": {"refractive_index_at_long_wavelengths": 2.04, "electronic_permittivity": 4.16, "refractive_index_at_589_nm": 2.09, "refractive_index_at_589_nm_by_polarisation": {"at 4° from a": 2.06, "along b": 2.07, "nearly perpendicular to the ab plane": 2.13}, "birefringence_at_long_wavelengths": 0.059, "birefringence_at_589_nm": 0.066, "abbe_number": 31, "onset_of_direct_absorption_at_1_per_μm_eV": 4.66, "onset_above_band_gap_eV": 0.54, "onset_of_direct_absorption_at_10_per_μm_eV": 5.07, "direct_absorption_at_589_nm_per_μm": 0, "efficiency_of_an_ideal_solar_cell_0.5_μm_thick_by_direct_absorption_percent": 0.0}, "ground_state": {"method": "r²SCAN", "program": "dft", "energy_above_hull_meV_per_atom": 0, "magnetic_order": "ferrimagnetic", "kind_of_order_is_decided_in_this_method": false}, "notes_on_the_results": {"notes": ["Every transition is moved up by 1.26 eV, which makes the least direct gap 4.11 eV, as in HSE06. That is also its band gap.", "The transition across r²SCAN's least direct gap, at Γ, is forbidden or nearly so: its Kane energy 2|p|²/m is under 0.01 eV. The first transition at that point whose mean Kane energy is 1 eV or more lies 1.42 eV higher.", "Direct absorption that is under 1 per μm, but can still matter in a thick piece, begins at the least direct gap of 4.11 eV.", "Some polarisation reaches 1 per μm at 4.60 eV, and at 4.70 eV all of them do, a spread of 0.10 eV. The first polarisation lies nearly perpendicular to the ab plane and the last at 12° from a, 73° apart.", "Up to 11 eV, the mean ε₂, smoothed by 0.1 eV, has peaks of 4.7 at 5.8 eV and 4.5 at 9.3 eV.", "The remaining notes are on the crystal's structure and ground state.", "The magnetic order is undecided, since the lowest states are too close to rank with confidence."]}, "run_times": {"this_property": ["HSE06 single point with band energies (22 atoms, 3×3×3 k-mesh, bands at 6 k-points, spin-polarised): 74 s on 16 vCPUs (Intel Xeon).", "r²SCAN single point with independent-particle optics (22 atoms, 144 k-points, 36-point k-mesh for the optics, 211 bands, k·p interpolation between the k-points, spin-polarised): 2.2 min on 16 vCPUs (Intel Xeon).", "r²SCAN single point with independent-particle optics (22 atoms, 144 k-points, 1 k-point for the optics, 80 empty bands, spin-polarised): 88 s on 16 vCPUs (Intel Xeon).", "Together these used 79 vCPU-minutes."]}}